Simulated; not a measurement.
{"formula": "BaSn2O3", "space_group": "C2/c", "property": "Seebeck coefficient against doping and temperature", "of": {"carriers": "holes"}, "method": {"name": "Boltzmann equation at a constant relaxation time, on HSE06's bands with spin–orbit coupling, as our own script fitted them to its levels and r²SCAN's", "program": "The DFT code and BoltzTraP2 26.3.1", "known_error": "In our only tests with gaps over 1 eV in r²SCAN, on three oxides and TiCoSb, whose gaps reach 2.2 eV, it fell short of all 14 measured coefficients, typically by a third. Our checks add no k-points between the lines that a note describes, so a value can occasionally be off by several times what they show, above all where many bands cross near an edge, as in a supercell."}, "notes": ["Each mass is that of one parabolic band with as many holes and the same conductivity or Seebeck coefficient.", "The values without an axis are for grains of all orientations side by side. In so low a symmetry the axes are the conductivity's principal ones, which are found anew at each doping and temperature.", "While one sign of carrier conducts, the coefficient depends on how the relaxation time changes with energy, and not on its length. The second set of values has scattering in proportion to the density of states, which in doped crystals missed measurements by more, nearly always falling short, and sometimes had the wrong sign.", "The highest power factor is sought among the dopings of 10¹⁷ to 10²¹ per cm³ that give the coefficient the carriers' own sign, and leave the Fermi level within 0.5 eV of the gap.", "Doping only moves the Fermi level in the static crystal's bands, which is crude at 10²¹ per cm³. Phonon drag and polarons are left out, and whether the crystal can be so doped or so heated isn't calculated.", "The remaining notes are on the crystal's structure and ground state.", "The gap in r²SCAN is typically 20 to 30% too narrow, by our tests."], "values": {"net_doping_per_cm3": [1e+18, 1e+19, 1e+20, 1e+21], "seebeck_coefficient_microvolt_per_K": {"300 K": [544, 346, 155, 32], "600 K": [617, 419, 223, 63], "900 K": [660, 462, 266, 91]}, "seebeck_coefficient_with_scattering_by_density_of_states_microvolt_per_K": {"300 K": [523, 326, 136, 17], "600 K": [592, 394, 199, 37], "900 K": [631, 433, 236, 59]}, "seebeck_coefficient_by_axis_microvolt_per_K": {"best conducting": {"300 K": [540, 342, 150, 30], "600 K": [611, 413, 218, 60], "900 K": [654, 456, 260, 88]}, "second": {"300 K": [546, 348, 157, 43], "600 K": [618, 420, 224, 84], "900 K": [null, null, null, 115]}, "third": {"300 K": [null, null, null, 28], "600 K": [null, null, null, 51], "900 K": [655, 457, 259, 69]}}, "conductivity_over_relaxation_time_1e18_per_ohm_m_s": {"300 K": [0.039, 0.39, 3.9, 35], "600 K": [0.038, 0.38, 3.8, 35], "900 K": [0.037, 0.37, 3.7, 33]}, "conductivity_over_relaxation_time_by_axis_1e18_per_ohm_m_s": {"best conducting": {"300 K": [0.093, 0.92, 9.0, 74], "600 K": [0.087, 0.87, 8.5, 72], "900 K": [0.082, 0.82, 8.0, 69]}, "second": {"300 K": [0.015, 0.15, 1.5, 19], "600 K": [0.015, 0.15, 1.5, 19], "900 K": [null, null, null, 19]}, "third": {"300 K": [null, null, null, 14], "600 K": [null, null, null, 13], "900 K": [0.015, 0.15, 1.5, 12]}}, "undoped_seebeck_coefficient_microvolt_per_K": {"900 K": null}, "undoped_seebeck_coefficient_with_scattering_by_density_of_states_microvolt_per_K": {"900 K": null}, "undoped_seebeck_coefficient_by_axis_microvolt_per_K": {"best conducting": {"900 K": 698}, "second": {"900 K": -730}, "third": {"900 K": null}}, "undoped_conductivity_over_relaxation_time_1e18_per_ohm_m_s": {"900 K": 0.00032}, "undoped_conductivity_over_relaxation_time_by_axis_1e18_per_ohm_m_s": {"best conducting": {"900 K": 0.00036}, "second": {"900 K": 0.00033}, "third": {"900 K": 0.00026}}, "undoped_carriers_of_each_sign_per_cm3": {"900 K": 4000000000000000.0}, "fermi_level_below_the_valence_band_top_eV": {"300 K": [-0.1, -0.04, 0.03, 0.27], "600 K": [-0.25, -0.13, 0.0, 0.26], "900 K": [-0.42, -0.24, -0.05, 0.25]}, "conductivity_mass_in_electron_masses": {"300 K": [0.71, 0.71, 0.72, 0.79], "600 K": [0.73, 0.73, 0.74, 0.81], "900 K": [0.76, 0.76, 0.76, 0.84]}, "seebeck_mass_in_electron_masses": {"300 K": [1.5, 1.5, 1.4, 1.1], "600 K": [1.3, 1.3, 1.3, 1.1], "900 K": [1.2, 1.2, 1.2, 1.1]}, "highest_power_factor_over_relaxation_time_1e10_W_per_m_K2_s": {"300 K": 9.3, "600 K": 21, "900 K": 34}, "doping_at_that_power_factor_per_cm3": {"300 K": 1e+20, "600 K": 2e+20, "900 K": 4e+20}, "seebeck_coefficient_at_that_power_factor_microvolt_per_K": {"300 K": 158, "600 K": 156, "900 K": 160}, "gap_of_these_bands_eV": 1.73}, "structure": {"cell": {"a": 5.69, "b": 10.82, "c": 8.152, "beta": 90.81}, "sites": [["Ba", "4e", 0, 0.0125, 0.25], ["Sn", "8f", 0.0063, 0.3238, 0.5066], ["O", "4e", 0, 0.6285, 0.25], ["O", "8f", 0.1341, 0.1418, 0.5189]], "relaxed_in": "r²SCAN", "starting_structure": "a calculated one from the Open Quantum Materials Database"}, "ground_state": {"method": "r²SCAN", "program": "dft", "energy_above_hull_meV_per_atom": 83, "magnetic_order": "none"}, "notes_on_the_results": {"notes": ["The bands are r²SCAN's, corrected by a fit to HSE06's own levels at 38 k-points. Near the edges the fit misses a point that is left out of it by about 1 meV, on average.", "The bands have a gap of 1.73 eV, against a gap of 1.37 eV in r²SCAN with spin–orbit coupling.", "Within 0.3 eV of their top, the valence bands have maxima at Γ (one valley).", "The sums count the calculated bands' states within 1.2 eV of the band edges, with BoltzTraP2's limit on the Fermi function's argument (fd._FD_XMAX) set to 60. For the second set, our script finds the mean squared velocity at each energy in bins of 0.005 meV, on up to eight randomly shifted k-meshes.", "BoltzTraP2 interpolated the bands from 1,553 k-points that symmetry leaves distinct, and misses further points near the edges by about 1 meV. The crystal's lattice planes lie up to 8.2 Å apart, so each k-point near a band edge was put on a line of 12 across the zone, at right angles to those planes. As a check, the sums were repeated with lines of half as many, and with a Fourier series that is smoother from one line to the next, each time with other random shifts. That changes the given tables of Seebeck coefficients and conductivities by 5% or less, with a coefficient's size taken as at least 86 μV/K and at most 500. Any that it changes by over 5%, or doesn't give, is null, as is an axis's coefficient wherever its conductivity is. So is any mass or power factor that rests on one, or itself changes by over 10%, or whose best doping isn't settled.", "The undoped values hang on the gap, and the coefficient above all on the assumption that electrons and holes have the same relaxation time. At 900 K they hold only for a perfect crystal, since a real one's defects can outnumber so few carriers. At 300 and 600 K so few carriers cross the gap that they aren't given."]}, "run_times": {"this_property": ["r²SCAN+SOC single point with band energies, 15 runs (12 atoms, 45 k-points): from 12 s (bands at 8 k-points) to 99 s (bands at 128 k-points) on 16 vCPUs, summing to 12 min.", "Gaussian-process model of a hybrid's correction to the bands, 3 runs: 2 s each on 4 vCPUs (AMD EPYC), summing to 6 s.", "HSE06+SOC single point with band energies, 2 runs (12 atoms, 18 k-points, light settings): 2.0 min (bands at 12 k-points) and 2.9 min (bands at 18 k-points) on 16 vCPUs (AMD EPYC).", "BoltzTraP2, band interpolation and Boltzmann transport, 3 runs (12 atoms, 5 bands): from 17 s (1,211 irreducible k-points) to 18 s (1,553 irreducible k-points) on 4 vCPUs (AMD EPYC), summing to 52 s.", "BoltzTraP2, band interpolation and search for valleys (12 atoms, 5 bands, 538 irreducible k-points): 5 s on 4 vCPUs (AMD EPYC).", "Together these used 4.5 vCPU-hours."]}}